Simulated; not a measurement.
{"formula": "La2ThRe2N6", "space_group": "I4/mmm", "property": "relaxed structure and formation energy", "method": {"name": "r²SCAN", "program": "our DFT code", "known_error": "On compounds other than oxides and halides in our tests, it missed measured formation enthalpies by 0.06 eV per atom and volumes by 1.6% on average. Its competing phases and elements may have used any of our builds. Put on one zero, their energies agreed within 0.13 meV per atom in nine of ten, but about one magnetic run in fifty ended in another state."}, "notes": ["A learned potential took the relaxation's first steps, and DFT finished it. No distortion of lower symmetry was looked for, except any that an order of spins or orbitals brings, so the crystal may be unstable against one.", "The values with spin–orbit coupling rest on a further run, with no atom moved. All the others leave it out. In our tests on ThN and ThTe, the coupling raised the formation energy by 0.01 eV per atom in our DFT code, but by 0.06 and 0.03 in VASP.", "The hull is built from a list of measured and predicted phases of these elements, in the same method. Most of those were relaxed by a learned potential and then loosely by DFT, which in a few left the potential's cell as it was.", "In our tests the cohesive energies of 22 transition metals missed by 0.4 eV per atom on average, and a compound carries its elements' errors in proportion.", "In our tests the cohesive energies of Th to Cm missed by up to 1 eV per atom.", "The states at the Fermi level are averaged over about 0.1 eV.", "A label such as N1 counts that element's sites, in the structure's order.", "Our list of phases has no other structure of this formula, so none was compared.", "Thorium has no stable isotope, so this crystal is radioactive."], "structure": {"cell": {"a": 3.937, "c": 19.857}, "sites": [["La", "4e", 0, 0, 0.1861], ["Th", "2a", 0, 0, 0], ["Re", "4e", 0, 0, 0.4123], ["N", "4e", 0, 0, 0.3046], ["N", "8g", 0, 0.5, 0.0839]], "relaxed_in": "r²SCAN", "before_relaxation": {"source": "a calculated one, made by putting other elements into a structure from the Materials Project or the Crystallography Open Database and relaxing it with the learned potential PET-OMat", "space_group": "I4/mmm", "cell": {"a": 3.963, "c": 19.807}, "sites": [["La", "4e", 0, 0, 0.1855], ["Th", "2a", 0, 0, 0], ["Re", "4e", 0, 0, 0.4115], ["N", "4e", 0, 0, 0.3044], ["N", "8g", 0, 0.5, 0.0839]]}}, "values": {"formation_energy_eV_per_atom": -1.166, "energy_above_hull_meV_per_atom": 46, "cohesive_energy_eV_per_atom": 6.4, "band_gap_eV": 0.0, "states_at_fermi_level_per_eV_per_atom": 0.24, "unenhanced_sommerfeld_coefficient_mJ_per_K2_per_mol_of_atoms": 0.56, "density_g_per_cm3": 10.43, "volume_Å3_per_atom": 13.99, "magnetic_order": "none", "formation_energy_with_spin_orbit_eV_per_atom": -1.156, "band_gap_with_spin_orbit_eV": 0.0, "states_at_fermi_level_with_spin_orbit_per_eV_per_atom": 0.25, "dimensions_of_bonding": 3, "is_polar": false, "nearest_neighbours_Å": {"Re–N": 1.97, "La–N": 2.35, "Th–N": 2.58}, "neighbours": {"La": "9 N (1 at 2.35, 4 at 2.79 and 4 at 2.83 Å), 4 Re at 3.40 Å, 1 Th at 3.70 Å and 8 La (4 at 3.77 and 4 at 3.94 Å)", "Th": "8 N at 2.58 Å, 8 Re at 3.28 Å and 2 La at 3.70 Å [ThN₈ cube]", "Re": "5 N (4 at 1.97 and 1 at 2.14 Å), 4 Th at 3.28 Å and 4 La at 3.40 Å", "N1": "1 Re at 2.14 Å and 5 La (1 at 2.35 and 4 at 2.79 Å)", "N2": "2 Re at 1.97 Å (176° apart), 2 Th at 2.58 Å and 2 La at 2.83 Å"}, "shortest_distances_of_other_pairs_Å": {"Re–Re": 3.48, "Th–Th": 3.94}, "lowest_mixture_of_other_formulas": [{"formula": "LaReN2", "space_group": "P4/mmm", "share_of_atoms": 0.485, "formation_energy_eV_per_atom": -1.061, "structure_is_from": "Alexandria"}, {"formula": "Th3ReN6", "space_group": "Cmc2_1", "share_of_atoms": 0.303, "formation_energy_eV_per_atom": -1.466, "structure_is_from": "Alexandria"}, {"formula": "La2ReN4", "space_group": "P2_1/c", "share_of_atoms": 0.212, "formation_energy_eV_per_atom": -1.192, "structure_is_by_analogy": true}], "energy_above_that_mixture_meV_per_atom": 46}, "notes_on_the_results": {"notes": ["Through its 9 N, La shares faces with 4 La, 1 Th and 4 Re, edges with 4 La, and corners with 4 La, 4 Th and 1 Re. Through its 8 N, Th shares faces with 2 La, edges with 4 Th and 8 Re, and corners with 8 La. Through its 5 N, Re shares faces with 4 La, edges with 4 Th, and corners with 1 La and 4 Re (Re–N–Re 176°).", "The formation energy is relative to double hcp La, fcc Th, hcp Re and N₂ molecules.", "No lower state came from starting with parallel or opposed spins."]}, "run_times": {"relaxation_and_ground_state": ["The learned potential PET-MAD, first guess at the structure, which DFT may not use (11 atoms): 14 s on 4 vCPUs (Intel Xeon).", "Our DFT code, r²SCAN single point, 10 runs: from 5 s (11 atoms, 200 k-points, light settings) to 51 s (22 atoms, 100 k-points, spin-polarised, light settings) on 4 vCPUs, summing to 2.8 min.", "Our DFT code, r²SCAN single point, 2 runs (22 atoms, 100 k-points, spin-polarised, light settings): 8 to 13 s each on 16 vCPUs.", "Our DFT code, r²SCAN relaxation, 2 runs (11 atoms): 11 s (256 k-points, 6 steps) and 55 s (675 k-points, 5 steps) on 4 vCPUs.", "Our DFT code, r²SCAN single point with band energies (11 atoms, 288 k-points, bands at 157 k-points): 20 s on 4 vCPUs (Intel Xeon 6975P-C).", "Our DFT code, r²SCAN single point with density of states (11 atoms, 144 k-points, 1,152-point k-mesh for the density of states): 17 s on 4 vCPUs (Intel Xeon 6975P-C).", "Our DFT code, r²SCAN+SOC single point with density of states (11 atoms, 144 k-points, 1,152-point k-mesh for the density of states): 4 s on one H100 GPU.", "Together these used 25 vCPU-minutes and 4 s of an H100."]}}